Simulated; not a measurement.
{"formula": "Na2Ti3Cl8", "space_group": "C2/m", "property": "electronic permittivity and Born charges", "method": {"name": "HSE06 perturbation theory, with the ions held, on the structure from r²SCAN+U (U = 1.4 eV on Ti), in its magnetic order", "program": "dft", "known_error": "In our tests of HSE06 on 15 magnetic insulators, beside four in which it gave no value or didn't finish, the electronic permittivity was typically 6% from the measured one, and no crystal's mean error was much over 10%, except in two compounds of Eu, whose values were 20 and 51% too high."}, "notes": ["The indices and the reflectance, at normal incidence, hold well below the gap and above the vibrations, and the polarisability is by Clausius and Mossotti's relation. A single permittivity is a mean over directions, and the single index and the reflectance follow from the mean electronic permittivity. The principal indices are listed lowest first, and the birefringence is their spread.", "Tensors have x along a and y in the plane of a and b, and a Born tensor is that of the atom at its site's listed position, with a row for each direction of the field. An element's sites are numbered in the structure's order.", "The structure's stability wasn't tested in HSE06.", "The remaining notes are on the crystal's structure and ground state.", "In our tests on five chlorides and bromides, the gap in r²SCAN with a U was up to 1.5 eV too narrow.", "r²SCAN+U can choose the wrong magnetic order, or give one to a crystal that really has none.", "With a U, an order of the d orbitals can distort a crystal far more than it really does."], "caution": "The crystal's structure or ground state is in some doubt; see the notes after the results.", "values": {"electronic_permittivity": 2.86, "refractive_index": 1.69, "principal_refractive_indices": [1.608, 1.729, 1.734], "birefringence": 0.126, "reflectance_below_the_gap": 0.066, "electronic_polarisability_Å3_per_formula_unit": 29.1, "electronic_permittivity_tensor": [[2.99, 0, 0], [0, 3.01, 0], [0, 0, 2.59]], "born_charges_e": [{"site": "Na", "mean": 1.19, "tensor": [[1.05, 0, 0], [0, 1.06, 0], [0, 0, 1.47]]}, {"site": "Ti1", "mean": 1.82, "tensor": [[2.21, 0, 0.31], [0, 1.87, 0], [0.28, 0, 1.39]]}, {"site": "Ti2", "mean": 1.82, "tensor": [[1.87, 0.15, -0.12], [0.14, 2.19, -0.26], [-0.11, -0.24, 1.39]]}, {"site": "Cl1", "mean": -0.91, "tensor": [[-1.02, 0, -0.01], [0, -1.07, 0], [-0.02, 0, -0.64]]}, {"site": "Cl2", "mean": -1.01, "tensor": [[-0.8, 0, -0.23], [0, -1.25, 0], [-0.21, 0, -0.98]]}, {"site": "Cl3", "mean": -1.0, "tensor": [[-1.1, -0.18, 0.11], [-0.17, -0.93, -0.19], [0.1, -0.18, -0.96]]}]}, "structure": {"cell": {"a": 12.965, "b": 7.516, "c": 7.844, "beta": 123.5}, "sites": [["Na", "4i", 0.3413, 0, 0.5264], ["Ti", "2a", 0, 0, 0], ["Ti", "4e", 0.25, 0.25, 0], ["Cl", "4i", 0.0959, 0, 0.786], ["Cl", "4i", 0.3994, 0, 0.2213], ["Cl", "8j", 0.1605, 0.2384, 0.2216]], "relaxed_in": "r²SCAN+U (U = 1.4 eV on Ti)", "starting_structure": "a measured one from the Crystallography Open Database"}, "ground_state": {"method": "r²SCAN+U", "program": "dft", "energy_above_hull_meV_per_atom": 3, "magnetic_order": "ferrimagnetic", "kind_of_order_is_decided_in_this_method": false}, "notes_on_the_results": {"notes": ["The remaining notes are on the crystal's structure and ground state.", "The crystal's structure is within 0.1 Å of space group R-3m.", "The crystal's relaxation began in space group R-3m with 13 atoms in the primitive cell, and didn't keep that symmetry.", "The magnetic order is undecided, since the lowest states are too close to rank with confidence."]}, "run_times": {"this_property": ["HSE06 single point (13 atoms, 16 k-points, spin-polarised): 2.4 min on 16 vCPUs (AMD EPYC).", "HSE06 DFPT permittivity and Born charges with their ground state (13 atoms, 16 k-points, further k-points of its own for the field's response, spin-polarised): 4.3 min on 32 vCPUs (AMD EPYC).", "Together these used 2.9 vCPU-hours."]}}